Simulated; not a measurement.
{"formula": "La4IrAu2", "space_group": "C2/m", "property": "magnetic moments under pressure", "method": {"name": "r²SCAN, from cells of slightly less and more volume with the shape and atoms relaxed, at 0 K", "program": "dft", "known_error": "In our tests of r²SCAN on three strongly magnetic metals, the net moment's fall with pressure was within 12% of the measured one in two of them, but three times too small in YFe₂, and in 29 crystals whose d ln m/d ln V was 1 or more, another meta-GGA found no magnetic order in half, and typically differed by a factor of two in the rest."}, "notes": ["The values leave out spin–orbit coupling."], "caution": "The crystal's structure or ground state is in some doubt; see the notes after the results.", "structure": {"cell": {"a": 14.771, "b": 4.589, "c": 6.412, "beta": 100.04}, "sites": [["La", "4i", 0.1575, 0, 0.3136], ["La", "4i", 0.4178, 0, 0.1911], ["Ir", "2a", 0, 0, 0], ["Au", "4i", 0.2302, 0, 0.8415]], "relaxed_in": "r²SCAN", "starting_structure": "a calculated one from the Alexandria database"}, "values": {"log_moment_slope_with_log_volume": -2.23, "hydrostatic_bulk_modulus_GPa": 45.3}, "ground_state": {"method": "r²SCAN", "program": "dft", "energy_above_hull_meV_per_atom": 60, "magnetic_order": "ferromagnetic", "kind_of_order_is_decided_in_this_method": false}, "notes_on_the_results": {"notes": ["With 2% less and more volume (steps of 0.02 in ln V), and the shape and atoms relaxed, in the same magnetic order, the pressure changes by +0.94 and −0.87 GPa, which is a bulk modulus of 45.3 GPa. Each 1% of volume changes a by 0.35%, b by 0.21% and c by 0.51%, and the angles too.", "The integral of the spin density's size, which is 0.16 μB per atom, changes by +4.28% when squeezed and by −4.62% when stretched, so d ln m/d ln V is −2.23. The net moment changes by +0.062 and −0.065 μB per formula unit.", "The remaining notes are on the crystal's structure and ground state.", "The magnetic order is undecided, since the lowest states are too close to rank with confidence. DFT often gives a metal weak moments that the real one lacks, so this one's may not be real."]}, "run_times": {"this_property": ["r²SCAN relaxation in a fixed cell, 9 runs (7 atoms, 480 k-points, spin-polarised): from 54 s (2 steps) to 1.9 min (3 steps) on 16 vCPUs, summing to 13 min."]}}